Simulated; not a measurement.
{"formula": "LaSc2Au4Zn", "space_group": "R-3m", "property": "relaxed structure and formation energy", "method": {"name": "r²SCAN", "program": "our DFT code", "known_error": "On alloys and other crystals with few anions or none in our tests, it missed measured formation enthalpies by 0.05 eV per atom and volumes by 1.5% on average. Its competing phases and elements may have used any of our builds. Put on one zero, their energies agreed within 0.13 meV per atom in nine of ten, but about one magnetic run in fifty ended in another state."}, "notes": ["A learned potential took the relaxation's first steps, and DFT finished it. No distortion of lower symmetry was looked for, except any that an order of spins or orbitals brings, so the crystal may be unstable against one.", "The values with spin–orbit coupling rest on a further run, with no atom moved. All the others leave it out. In our tests on six compounds, our DFT code and VASP differed by 0.01 eV per atom on average in the coupling's effect on the formation energy.", "The hull is built from a list of measured and predicted phases of these elements, in the same method. Most of those were relaxed by a learned potential and then loosely by DFT, which in a few left the potential's cell as it was.", "In our tests the cohesive energies of 22 transition metals missed by 0.4 eV per atom on average, and a compound carries its elements' errors in proportion.", "The states at the Fermi level are averaged over about 0.1 eV.", "A label such as Au1 counts that element's sites, in the structure's order.", "Our list of phases has no other structure of this formula, so none was compared."], "structure": {"cell": {"a": 4.687, "c": 26.665}, "sites": [["La", "3a", 0, 0, 0], ["Sc", "6c", 0, 0, 0.2305], ["Au", "6c", 0, 0, 0.1225], ["Au", "6c", 0, 0, 0.4002], ["Zn", "3b", 0, 0, 0.5]], "relaxed_in": "r²SCAN", "before_relaxation": {"source": "a calculated one from the Alexandria database", "space_group": "R-3m", "cell": {"a": 4.739, "c": 26.54}, "sites": [["La", "3a", 0, 0, 0], ["Sc", "6c", 0, 0, 0.2314], ["Au", "6c", 0, 0, 0.1221], ["Au", "6c", 0, 0, 0.3985], ["Zn", "3b", 0, 0, 0.5]]}}, "values": {"formation_energy_eV_per_atom": -0.732, "energy_above_hull_meV_per_atom": 85, "cohesive_energy_eV_per_atom": 4.13, "band_gap_eV": 0.0, "states_at_fermi_level_per_eV_per_atom": 0.58, "unenhanced_sommerfeld_coefficient_mJ_per_K2_per_mol_of_atoms": 1.38, "density_g_per_cm3": 10.63, "volume_Å3_per_atom": 21.14, "magnetic_order": "none", "formation_energy_with_spin_orbit_eV_per_atom": -0.76, "band_gap_with_spin_orbit_eV": 0.0, "states_at_fermi_level_with_spin_orbit_per_eV_per_atom": 0.57, "dimensions_of_bonding": 3, "is_polar": false, "nearest_neighbours_Å": {"Au–Zn": 2.66, "Sc–Au": 2.76, "La–Au": 3.24}, "neighbours": {"La": "8 Au (6 at 3.24 and 2 at 3.27 Å) and 6 Sc at 3.85 Å", "Sc": "7 Au (3 at 2.76, 3 at 2.87 and 1 at 2.88 Å), 3 Zn at 3.20 Å and 3 La at 3.85 Å", "Au1": "4 Sc (3 at 2.76 and 1 at 2.88 Å), 3 Zn at 2.95 Å, 3 Au at 3.09 Å and 1 La at 3.27 Å", "Au2": "1 Zn at 2.66 Å, 3 Sc at 2.87 Å, 3 Au at 3.09 Å and 3 La at 3.24 Å", "Zn": "8 Au (2 at 2.66 and 6 at 2.95 Å) and 6 Sc at 3.20 Å"}, "lowest_mixture_of_other_formulas": [{"formula": "La3Au4Zn2", "space_group": "C2/m", "share_of_atoms": 0.375, "formation_energy_eV_per_atom": -0.798, "structure_is_from": "OQMD"}, {"formula": "ScAu2", "space_group": "I4/mmm", "share_of_atoms": 0.25, "formation_energy_eV_per_atom": -0.874, "structure_is_from": "the Materials Project"}, {"formula": "ScAu", "space_group": "Cmcm", "share_of_atoms": 0.25, "formation_energy_eV_per_atom": -0.86, "structure_is_by_analogy": true}, {"formula": "ScAuZn", "space_group": "P-62m", "share_of_atoms": 0.125, "formation_energy_eV_per_atom": -0.669, "structure_is_from": "OQMD"}], "energy_above_that_mixture_meV_per_atom": 85}, "notes_on_the_results": {"notes": ["The formation energy is relative to double hcp La, hcp Sc (ferromagnetic in r²SCAN, unlike the real metal; the moments lower that metal by about 40 meV per Sc atom), fcc Au and hcp Zn.", "The ScAu in the mixture lies 5 meV per atom below a measured form, which is in space group Pm-3m (COD 1510291).", "No lower state came from starting with parallel or opposed spins."]}, "run_times": {"relaxation_and_ground_state": ["The learned potential PET-MAD, first guess at the structure, which DFT may not use (8 atoms): 16 s on 4 vCPUs (AMD EPYC).", "Our DFT code, r²SCAN single point, 8 runs (8 atoms): from 9 s to 37 s (both of those: 242 k-points, spin-polarised, light settings) on 4 vCPUs (Intel Xeon), summing to 3.0 min.", "Our DFT code, r²SCAN single point, 4 runs (16 atoms, spin-polarised, light settings): from 8 s (121 k-points) to 27 s (128 k-points) on 16 vCPUs, summing to 64 s.", "Our DFT code, r²SCAN relaxation (8 atoms, 256 k-points, 6 steps): 8 s on 16 vCPUs (AMD EPYC).", "Our DFT code, r²SCAN single point with band energies (8 atoms, 338 k-points, bands at 154 k-points): 9 s on 16 vCPUs (AMD EPYC).", "Our DFT code, r²SCAN single point with density of states (8 atoms, 108 k-points, 864-point k-mesh for the density of states): 13 s on 4 vCPUs (Intel Xeon).", "Our DFT code, r²SCAN+SOC single point with density of states (8 atoms, 108 k-points, 864-point k-mesh for the density of states): 20 s on 16 vCPUs (Intel Xeon).", "Together these used 41 vCPU-minutes."]}}